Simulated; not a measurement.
{"formula": "Fe2Co3Ge", "space_group": "P-3m1", "property": "magnetocrystalline anisotropy and orbital moments", "method": {"name": "r²SCAN with spin–orbit coupling, in the projected form, by second variation, summed by tetrahedra", "program": "dft", "known_error": "On 20 ferromagnetic metals in our tests, given their measured structures and orders, it had the measured easy direction for 16 and the anisotropy constant within a factor of two for 10, but another order can reverse its sign. r²SCAN has no unique form for spins that can tilt. On 60 random magnets with small cells, in the DFT code but with smearing, older PAW data and coarser k-meshes, the spin–orbit part in its multicollinear form, which we trust less, differed from the projected form's by a median of 21%, and had the other sign for 6. In the projected form, second variation came within 10% of self-consistent runs for 56 of the 58 of those that had both."}, "notes": ["Spin–orbit coupling is added to the collinear state by second variation. In r²SCAN the spin moments within atomic spheres are Fe 3.14, Co1 1.78, Co2 1.69 μB. The magnetic atoms are taken to be those of Fe, Co1 and Co2.", "The anisotropy is for 0 K, and includes the dipolar energy. We haven't tested the orbital moments against measurements.", "An element's sites are numbered as they come in the structure.", "The remaining notes are on the crystal's structure and ground state.", "r²SCAN puts the magnetic metals Cr, Fe and Co too low in energy beside many of their compounds, so one that has been made can seem unstable, most of all where that element is among its competing phases.", "r²SCAN can give a metal moments that are too large, or that the real one lacks, and can choose the wrong order."], "values": {"anisotropy_constant_MJ_per_m3": -0.23, "anisotropy_energy_meV_per_magnetic_atom": -0.02, "easy_plane_at_right_angles_to": "c", "direction_is_clear_of_the_k_point_error": true, "field_that_turns_it_out_of_the_plane_T": 0.31, "spin_magnetisation_T": 1.84, "orbital_moments_μB": {"spins along c": {"Fe": 0.048, "Co1": 0.061, "Co2": 0.049}, "spins along a": {"Fe": 0.049, "Co1": 0.052, "Co2": 0.054}}}, "structure": {"cell": {"a": 4.026, "c": 4.959}, "sites": [["Fe", "2d", "1/3", "2/3", 0.1686], ["Co", "1a", 0, 0, 0], ["Co", "2d", "1/3", "2/3", 0.673], ["Ge", "1b", 0, 0, 0.5]], "relaxed_in": "r²SCAN", "starting_structure": "a calculated one from the Alexandria database"}, "ground_state": {"method": "r²SCAN", "program": "dft", "energy_above_hull_meV_per_atom": 5, "magnetic_order": "ferromagnetic"}, "notes_on_the_results": {"notes": ["The spins lie in the plane at right angles to c. Along c they cost 0.0199 meV per magnetic atom more, so K = −0.229 MJ/m³, to within about 0.009 from the k-points and how they are summed.", "In meV per magnetic atom, the energy along a less that along c is made of −0.0143 from spin–orbit coupling in second variation with smearing, −0.0003 from removing the smearing and −0.0053 from the dipolar fields between the atoms (without a sample's shape). Half the change in each element's spin–orbit energy is Fe −0.0013, Co −0.0133, Ge +0.0004. That splits what two elements cause together equally between them, and would add up to the first part if second order were exact.", "Orbital moments are means over a site's atoms, projected on orthogonalised (Löwdin) atomic orbitals, in second variation, and positive where parallel to the atom's spin.", "As a magnet it has no easy axis, and so no magnetic hardness.", "The dipolar part is summed over the spin density of the run without spin–orbit coupling. It leaves out each atom's field on itself, taking an atom to be all the points that lie nearest to it. With touching spheres as the atoms, it would be −0.0054 meV per magnetic atom, in place of −0.0053.", "In its projected form, r²SCAN sees the spin density only along the direction that is being tested, so a tilt of the spins away from that direction has no exchange field.", "The finest k-mesh has 3,888 points. The directions' energies are summed on it by tetrahedra, which have no smearing but converge more slowly with the k-mesh. The density, the spin and orbital moments and the elements' shares have a Gaussian smearing of 0.1 eV. The PAW data and the cutoff, of 561 eV, are the defaults of the DFT code."]}, "run_times": {"this_property": ["r²SCAN single point (6 atoms, 486 k-points, spin-polarised): 14 s on 4 vCPUs (Intel Xeon).", "NumPy and SciPy, dipolar sum over the spin density: 4 s on 4 vCPUs (Intel Xeon).", "r²SCAN single point with force-theorem magnetic anisotropy, continued from the converged state (6 atoms, 486 k-points, 3,888-point k-mesh for the non-self-consistent bands, spin-polarised): 2.4 min on 4 vCPUs (Intel Xeon).", "Together these used 11 vCPU-minutes."]}}